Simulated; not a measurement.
{"formula": "Zn6InGa8", "space_group": "R-3", "property": "Bader charges", "method": {"name": "r²SCAN, with Bader's analysis of the density", "program": "our DFT code", "known_error": "In our tests on over 100 crystals, our DFT code's and VASP's mean charges of an element differed by 0.01 e in the median, and by about 0.3 e at most, in perchlorates, where our DFT code's match a calculation with all the electrons."}, "notes": ["Sites are numbered by element in the order of the structure's list, and are given only where an element's atoms differ by 0.05 e or more.", "A Bader charge is not an oxidation state: in a salt it's usually smaller, and in an alloy it also counts how the atoms share the space.", "Our own script averages the atoms' charges, and gives any maximum of the density on a bond between two like atoms of a non-metal or metalloid to those atoms.", "Electrons between the atoms, as in an electride, count as an atom's unless the density has a maximum there."], "structure": {"cell": {"a": 8.061, "c": 14.119}, "sites": [["Zn", "18f", 0.0089, 0.1985, 0.6358], ["In", "3a", 0, 0, 0], ["Ga", "6c", 0, 0, 0.2072], ["Ga", "18f", 0.0087, 0.3339, 0.1333]], "relaxed_in": "r²SCAN", "starting_structure": "a calculated one from the Alexandria database"}, "values": {"mean_charges_e": {"Zn": 0.05, "In": 0.31, "Ga": -0.07}, "charges_of_unlike_sites_e": {"Ga1": -0.03, "Ga2": -0.09}, "mean_basin_volumes_Å3": {"Zn": 16.2, "In": 23.9, "Ga": 17.9}}, "ground_state": {"method": "r²SCAN", "program": "our DFT code", "energy_above_hull_meV_per_atom": 86, "magnetic_order": "none"}, "run_times": {"this_property": ["Our DFT code, r²SCAN single point with Bader charges (15 atoms, 400 k-points): 17 s on 16 vCPUs (AMD EPYC)."]}}